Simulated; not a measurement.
{"formula": "CaPdAgZn", "space_group": "R3m", "property": "Bader charges", "method": {"name": "r²SCAN, with Bader's analysis of the density", "program": "our DFT code", "known_error": "In our tests on over 100 crystals, our DFT code's and VASP's mean charges of an element differed by 0.01 e in the median, and by about 0.3 e at most, in perchlorates, where our DFT code's match a calculation with all the electrons."}, "notes": ["A Bader charge is not an oxidation state: in a salt it's usually smaller, and in an alloy it also counts how the atoms share the space.", "Our own script averages the atoms' charges, and gives any maximum of the density on a bond between two like atoms of a non-metal or metalloid to those atoms.", "Electrons between the atoms, as in an electride, count as an atom's unless the density has a maximum there."], "values": {"mean_charges_e": {"Ca": 1.41, "Pd": -0.96, "Ag": -0.57, "Zn": 0.12}, "mean_basin_volumes_Å3": {"Ca": 14.7, "Pd": 25.4, "Ag": 24.9, "Zn": 17.6}}, "structure": {"cell": {"a": 4.442, "c": 14.511}, "sites": [["Ca", "3a", 0, 0, 0], ["Pd", "3a", 0, 0, 0.2044], ["Ag", "3a", 0, 0, 0.7933], ["Zn", "3a", 0, 0, 0.5177]], "relaxed_in": "r²SCAN", "starting_structure": "a calculated one from the Alexandria database"}, "ground_state": {"method": "r²SCAN", "program": "our DFT code", "energy_above_hull_meV_per_atom": 85, "magnetic_order": "none"}, "run_times": {"this_property": ["Our DFT code, r²SCAN single point with Bader charges (4 atoms, 2,700 k-points): 62 s on 4 vCPUs (Intel Xeon)."]}}